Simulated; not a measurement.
{"formula": "BaCu2Si2O7", "space_group": "Pnma", "property": "core-level binding energy in X-ray photoemission", "of": {"line": "O 1s"}, "method": {"name": "HSE06 without the valence electrons' spin–orbit coupling, with a core electron taken out of one atom in a supercell of 96 atoms, and the valence electrons relaxed (ΔSCF)", "program": "dft", "known_error": "In our tests without moments, this calculation in HSE06 missed 25 measured lines of B to Ti by 0.45 eV on average, mostly on the low side."}, "notes": ["The spins were started in the crystal's antiferromagnetic order.", "Counted from the valence band's top, an energy tells as much of that top as of the atom's charge, and a spectrum that is counted from the Fermi level would lie higher.", "The sites of O are numbered as the structure lists them, and a value without a site is the mean over its atoms.", "The energies are the calculation's own, with no measured line to set their scale. In the supercell, the DFT code's search for a lower state of the electrons was off. Satellites, vibrations and surfaces are left out.", "The remaining notes are on the crystal's structure and ground state.", "r²SCAN can choose the wrong magnetic order, or give one to a crystal that really has none."], "caution": "The crystal's structure or ground state is in some doubt; see the notes after the results.", "values": {"binding_energy_from_the_valence_band_top_eV": 527.66, "binding_energy_from_the_valence_band_top_by_site_eV": {"O1": 528.61, "O2": 527.32, "O3": 527.43, "O4": 527.76}, "counted_from": "the valence band's top"}, "structure": {"cell": {"a": 6.854, "b": 13.147, "c": 6.939}, "sites": [["Ba", "4c", 0.0108, 0.25, 0.0393], ["Cu", "8d", 0.2241, 0.5037, 0.7882], ["Si", "8d", 0.0002, 0.634, 0.4774], ["O", "4c", 0.4044, 0.25, 0.9894], ["O", "8d", 0.0729, 0.1162, 0.7412], ["O", "8d", 0.1695, 0.1332, 0.3596], ["O", "8d", 0.1818, 0.5575, 0.5294]], "relaxed_in": "r²SCAN", "starting_structure": "a measured one from the Crystallography Open Database"}, "ground_state": {"method": "r²SCAN", "program": "dft", "energy_above_hull_meV_per_atom": 6, "magnetic_order": "antiferromagnetic"}, "notes_on_the_results": {"notes": ["The same calculation in plain r²SCAN gives a mean of 529.51 eV. Part of that difference is the core's own, and alike in all of the element's crystals.", "The hole leaves the supercell charged. The DFT code adds 0.49 eV for its periodic images, with the electrons' permittivity of 3.4 to 4.1 that it gives in PBEsol+U.", "The remaining notes are on the crystal's structure and ground state.", "Without a U, the gap in r²SCAN of a compound with moments on an open d shell can be several times too narrow."]}, "run_times": {"this_property": ["HSE06 single point (48 atoms, 16 k-points, spin-polarised): 2.6 min on 16 vCPUs (AMD EPYC).", "PBEsol+U DFPT permittivity and Born charges with their ground state (48 atoms, 36 k-points, 144-point k-mesh for the field's response in a reduced basis, spin-polarised): 14 min on 32 vCPUs (AMD EPYC).", "pydefect, image-charge correction: 2 s on 4 vCPUs (AMD EPYC).", "HSE06 ΔSCF core-level binding energy from a ground state and a core-hole run, 4 runs (96 atoms, 8 k-points, spin-polarised): 1.9 to 2.9 h each on 32 vCPUs (Intel Xeon), summing to 9.4 h.", "r²SCAN single point (48 atoms, 16 k-points, spin-polarised): 28 s on 16 vCPUs (AMD EPYC).", "r²SCAN ΔSCF core-level binding energy from a ground state and a core-hole run, 4 runs (96 atoms, 8 k-points, spin-polarised): 5.5 to 6.5 min each on 16 vCPUs (AMD EPYC), summing to 24 min.", "Together these used 314 vCPU-hours."]}}